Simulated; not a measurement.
{"material": "amorphous Ta₆₆Ti₂₅La₉ oxide", "family": "optical oxide films and glasses", "design": {"base": "Ta", "second": "La", "second_percent": 9, "third": "Ti", "third_percent": 25, "fourth": null, "fourth_percent": 0}, "nominal_atomic_percent": {"La": 2.74, "O": 69.56, "Ta": 20.09, "Ti": 7.61}, "method": "One cell of this glass, which learned potentials quenched from the melt and DFT then relaxed. One cell's values scatter about the glass's. Springs kept the hot anions from pairing. So fast a quench leaves more disorder than a real glass has, and the composition may really crystallise or unmix. VASP then calculated the cells in r²SCAN+rVV10 at one k-point, without spin. A cell counts as relaxed if no force is over 0.15 eV/Å. A learned potential proposes how the ions follow a strain or a field, and directions in which it slides are pinned. That can leave one cell's modulus a fifth too high. The moduli are Voigt's averages, an upper bound. Neighbours are counted within 1.32 times the cation's usual distance to its three nearest anions, and their means are over the cations. The mean bond length averages each kind of bond's median. The formation energy is from the elements' crystals and molecules, whose runs had their own cutoff and k-meshes, with no correction. The electrons' responses are plain r²SCAN's. The spectrum is of independent electrons on a finer mesh, with the empty bands raised by HSE06's shift. Tauc's line is fitted where α is 30,000 to 200,000 per cm, and no gap is given where it ends well below the cells' lowest transitions. The index is at 633 nm, from ε∞ in a finite field, with that spectrum's dispersion.", "check_against_measurements": {"summary": "Against measurements on dense films and bulk glasses of oxides and oxynitrides, this method's mean error, and its root-mean-square error in a change, were: density 1% low and 5% (45 cases); Young's modulus 18% low and 21% (29 cases); index 1% high and 3% (34 cases); dielectric constant κ 3% low and 37% (76 cases); Tauc gap 13% low and 23% (31 cases, and 1 with no value). Over amorphous materials of all sorts, they were 1% high and 2% for 50 bond lengths, and 1% high and 13% for 53 coordination numbers. No formation energy or thermal conductivity was compared.", "properties": {"density": {"bar": "met", "least_change_taken_as_resolved": "12%"}, "Young's modulus": {"bar": "missed, with an error in a change of 21% (23% among films), against a bar of 11% and 64% for predicting no change", "least_change_taken_as_resolved": "26%"}, "refractive index": {"bar": "missed, with an error in a change of 4.1% among films, against a bar of 3.5% and 19% for predicting no change", "least_change_taken_as_resolved": "7%"}, "dielectric constant κ": {"bar": "missed, with an error in a change of 37% (45% among films), against a bar of 15% and 90% for predicting no change", "least_change_taken_as_resolved": "57%"}, "Tauc gap": {"bar": "missed, with an error in a change of 23%, against a bar of 9% and 39% for predicting no change", "least_change_taken_as_resolved": "26%"}, "mean bond length": {"bar": "missed, with an error in a change of 2.7% among films, against a bar of 2% and 22% for predicting no change", "least_change_taken_as_resolved": "4%"}, "mean coordination number": {"bar": "missed, with an error in a change of 13% (15% among films), against a bar of 10% and 69% for predicting no change", "least_change_taken_as_resolved": "17%"}}}, "atoms_in_the_cell": {"La": 2, "O": 69, "Ta": 20, "Ti": 8}, "density_g_per_cm3": 6.743, "youngs_modulus_gpa": 105.722, "mean_coordination": 5.933, "mean_bond_length_angstrom": 2.008, "formation_energy_ev_per_atom": -3.123, "static_dielectric_constant": 20.775, "refractive_index": 2.173, "tauc_gap_ev": 4.21, "bulk_modulus_gpa": 84.077, "shear_modulus_gpa": 40.964, "electronic_dielectric_constant": 4.509, "hse06_gap_between_levels_at_gamma_ev": 3.992, "failures": [], "structure_from_the_learned_potential": {"cubic_cell_side_angstrom": 11.047, "positions_angstrom": {"La": [[4.246, 5.867, 6.46], [8.154, 10.416, 4.764]], "O": [[8.934, 9.437, 9.519], [1.902, 7.909, 1.105], [10.983, 2.184, 6.802], [10.183, 0.455, 4.26], [2.57, 4.407, 10.875], [0.97, 2.348, 9.451], [10.399, 7.609, 2.934], [8.74, 2.714, 2.445], [3.802, 3.681, 4.868], [6.954, 7.406, 9.48], [1.18, 10.837, 0.331], [3.754, 10.668, 10.422], [3.702, 5.921, 1.428], [10.489, 2.428, 0.512], [6.542, 10.31, 10.397], [6.738, 1.062, 5.734], [7.568, 3.202, 6.44], [0.729, 5.467, 7.873], [8.792, 6.226, 5.412], [9.635, 10.738, 6.722], [4.373, 8.075, 11.004], [9.472, 0.827, 9.98], [5.238, 0.923, 1.315], [5.357, 10.17, 4.73], [6.215, 4.847, 5.095], [9.056, 5.927, 8.906], [7.801, 8.353, 3.656], [4.417, 2.6, 10.067], [8.898, 8.056, 7.142], [7.164, 7.211, 1.037], [7.346, 3.266, 9.291], [8.574, 4.479, 0.229], [8.792, 9.735, 1.298], [5.09, 3.736, 7.345], [5.382, 0.841, 8.447], [6.981, 5.73, 7.525], [1.123, 2.573, 2.735], [9.544, 7.146, 0.351], [2.372, 8.75, 9.196], [5.569, 5.637, 10.818], [10.424, 4.332, 3.884], [6.934, 0.287, 2.907], [1.042, 6.461, 10.145], [0.426, 10.613, 8.869], [0.176, 6.649, 5.433], [4.417, 1.615, 6.317], [6.057, 3.466, 1.17], [8.425, 5.991, 2.953], [6.841, 9.732, 7.116], [5.575, 6.484, 3.137], [0.126, 7.942, 7.97], [6.279, 7.442, 5.711], [9.755, 3.392, 9.024], [3.579, 3.285, 2.07], [5.498, 8.913, 2.18], [2.505, 7.213, 6.804], [0.357, 5.07, 1.565], [3.87, 9.893, 6.947], [2.705, 0.877, 8.217], [2.411, 3.486, 7.676], [3.939, 1.023, 3.627], [5.077, 7.777, 7.93], [1.727, 1.547, 4.973], [7.571, 1.424, 0.279], [6.152, 2.698, 3.739], [3.548, 6.062, 8.923], [9.862, 4.502, 6.896], [3.3, 10.117, 2.019], [1.133, 10.151, 6.385]], "Ta": [[4.306, 4.19, 0.583], [10.651, 3.413, 2.202], [3.914, 2.451, 8.136], [5.227, 0.635, 10.442], [5.031, 10.599, 2.86], [5.434, 10.91, 6.576], [10.217, 6.452, 6.958], [8.206, 6.212, 10.595], [2.285, 10.154, 7.913], [10.087, 9.54, 8.095], [8.785, 7.968, 2.053], [6.925, 7.76, 7.527], [0.249, 0.688, 5.676], [0.423, 3.516, 8.029], [1.764, 6.012, 0.67], [7.028, 6.339, 4.312], [2.917, 2.513, 3.717], [6.981, 2.13, 2.131], [5.866, 2.884, 5.581], [8.136, 4.236, 7.869]], "Ti": [[4.94, 7.031, 9.676], [0.241, 1.001, 10.405], [8.271, 10.629, 10.822], [8.722, 2.773, 10.486], [10.082, 6.088, 4.025], [2.544, 9.533, 0.531], [1.942, 6.992, 8.464], [5.31, 7.226, 1.474]]}}, "structure_relaxed_by_dft": {"cubic_cell_side_angstrom": 10.986, "positions_angstrom": {"La": [[4.192, 5.916, 6.337], [8.122, 10.324, 4.659]], "O": [[8.841, 9.456, 9.374], [1.884, 7.946, 1.18], [10.901, 2.165, 6.651], [10.141, 0.416, 4.139], [2.294, 4.389, 10.98], [1.043, 2.342, 9.31], [10.272, 7.682, 3.034], [8.659, 2.493, 1.86], [3.877, 3.699, 4.762], [6.943, 7.221, 9.462], [1.273, 10.764, 0.313], [3.754, 10.632, 10.228], [3.581, 5.876, 1.495], [10.756, 2.436, 0.508], [6.445, 10.156, 10.295], [6.697, 1.044, 5.586], [7.31, 2.999, 6.856], [0.676, 5.405, 7.892], [8.853, 6.261, 5.303], [9.562, 10.698, 6.617], [4.303, 8.028, 10.962], [9.491, 0.831, 10.239], [5.195, 0.92, 1.244], [5.295, 10.043, 4.697], [6.341, 4.789, 5.143], [9.169, 5.934, 8.893], [7.655, 8.262, 3.6], [4.28, 2.672, 9.946], [8.863, 8.021, 7.034], [7.119, 6.969, 1.007], [7.501, 4.083, 9.827], [9.258, 4.485, 0.523], [8.649, 9.666, 1.265], [4.946, 3.82, 7.26], [5.382, 0.942, 8.344], [7.103, 5.728, 7.447], [1.109, 2.85, 2.822], [9.511, 7.103, 0.364], [2.314, 8.692, 9.232], [5.355, 5.602, 10.816], [9.929, 4.102, 3.818], [6.87, 0.243, 2.817], [0.974, 6.487, 10.195], [0.388, 10.584, 8.823], [0.293, 6.331, 5.358], [4.394, 1.64, 6.244], [5.926, 3.498, 1.126], [8.409, 5.964, 2.889], [6.79, 9.705, 7.127], [5.531, 6.363, 3.177], [0.122, 7.873, 7.874], [6.301, 7.396, 5.728], [9.624, 3.171, 8.993], [3.556, 3.168, 1.993], [5.473, 8.782, 2.138], [2.47, 7.239, 6.852], [0.336, 5.374, 2.061], [3.864, 9.827, 6.933], [2.663, 0.868, 8.085], [2.307, 3.481, 7.422], [4.043, 1.068, 3.584], [5.054, 7.71, 7.903], [1.78, 1.412, 4.873], [7.295, 1.484, 10.913], [6.403, 2.75, 3.706], [3.481, 5.979, 8.912], [9.719, 4.446, 6.872], [3.316, 10.099, 1.944], [1.075, 10.027, 6.379]], "Ta": [[4.125, 4.139, 0.49], [10.524, 3.56, 2.112], [3.798, 2.487, 8.009], [5.264, 0.649, 10.278], [5.006, 10.494, 2.814], [5.41, 10.858, 6.485], [10.159, 6.391, 6.869], [8.259, 5.961, 10.565], [2.276, 10.053, 7.884], [10.05, 9.497, 7.977], [8.721, 7.878, 1.996], [6.924, 7.747, 7.555], [0.251, 0.64, 5.576], [0.376, 3.456, 7.941], [1.669, 6.082, 0.829], [7.064, 6.335, 4.289], [2.912, 2.515, 3.675], [6.786, 2.094, 1.999], [5.866, 2.901, 5.546], [8.109, 4.232, 7.983]], "Ti": [[4.884, 6.981, 9.642], [0.371, 0.995, 10.37], [8.177, 10.551, 10.732], [8.849, 2.727, 10.708], [10.148, 5.97, 3.895], [2.623, 9.46, 0.44], [1.885, 6.903, 8.508], [5.267, 7.073, 1.501]]}}, "run_times": ["melt and quench on the learned potential PET-MAD-S 1.6 (with VASP's single points, to correct its pressure), 6 runs (98 to 102 atoms): 5,262 to 11,836 s each on 4 vCPUs (AMD EPYC, Intel Xeon).", "r²SCAN+rVV10 relaxation in VASP, 6 runs (98 to 102 atoms): 1,604 to 4,037 s each on 16 vCPUs (AMD EPYC, Intel Xeon).", "r²SCAN response to a field in VASP, 4 runs (98 to 102 atoms): 1,751 to 2,999 s each on 16 vCPUs (AMD EPYC, Intel Xeon).", "r²SCAN+rVV10 force constants in VASP, 4 runs (98 to 102 atoms): 738 to 979 s each on 16 vCPUs (AMD EPYC, Intel Xeon).", "r²SCAN+rVV10 elastic constants in VASP, 6 runs (98 to 102 atoms): 1,182 to 2,652 s each on 16 vCPUs (AMD EPYC, Intel Xeon).", "HSE06 levels in VASP, 4 runs (98 to 102 atoms): 205 to 735 s each on 16 vCPUs (AMD EPYC).", "r²SCAN optical spectrum in VASP, 4 runs (98 to 102 atoms): 983 to 1,185 s each on 16 vCPUs (AMD EPYC)."]}